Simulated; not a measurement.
{"material": "amorphous SiO₂/largely crystalline HfO₂ with an oxide layer of Cs, at 3.6×10¹⁴ cations/cm²", "family": "thinner and thicker dipole layers between amorphous silica and largely crystalline hafnia", "design": {"dopant": "Cs", "codopant": null, "share": 50, "cations": 4}, "added_cations_1e14_per_cm2": {"Cs": 3.63}, "method": "Learned potentials made this structure. NEP89 quenched the two films, and PET-MAD relaxed them, and then, with every mass set to 25 u, melted the middle of the stack at 5000 K, held it at 3200 K for 4.5 ps, cooled it to 1400 K in 9 ps and then to 100 K, and relaxed it. r²SCAN at 500 eV (PAW, Γ point, dipole correction) then relaxed it for up to 12 steps, towards 0.12 eV/Å. Atoms tagged 0 stayed where the potentials put them, and those tagged 2 moved as one body. The undoped stacks' and crystalline oxides' values were calculated beforehand in the DFT code, with the same PAW files. A threshold shift is the vacuum step of a blank, which is the same stack with a layer of HfO₂, less this stack's. The blank's layer has as many cations as this one. What HSE06 adds to the blank is taken from a blank with eight. No cell was tested for whether bonds still join the silica to the hafnia.", "check_against_measurements": "At this dose the method failed its check. With La, Al and Y, mean shifts from the blank were 0.165 V off, where predicting no shift gives 0.166, though the three came out in the measured order. From the stack with no layer, which wasn't the check's zero, they were 0.05 V off. The measured values were interpolated or scaled from other doses, and the other elements and quantities are unchecked at this one. No measured shift was compared for Cs.", "limits": "There is no silicon channel, gate metal or fixed charge, and the layer was put at the interface by hand. The potentials have no explicit long-range electrostatics. PET-MAD's energies favour large dipoles more than r²SCAN's do, so it probably exaggerates differences between layers. The slab's free faces can set its gap. The melt's height is fixed by an assumed volume for each oxide, which the added thickness mostly repeats.", "note": "This is one small glass. Its step scatters from glass to glass by 0.6 to 1.2 V, depending on the layer, so only the mean of many is a prediction. A state's shares are as the DFT code divides it among the atoms, and another division would give other shares.", "zero_of_the_shifts": "The blank only adds HfO₂ to HfO₂, which should shift nothing, yet its vacuum step lies 0.21 ± 0.05 V from that of the stack with no layer, for an unknown cause. So the zero of these shifts is unsure by about that much, and those from the blank were mostly more negative than the measured ones.", "threshold_shift_of_all_cells_V": {"mean": -1.535, "standard_error": 0.116, "cells": 126, "mean_from_the_stack_with_no_layer": -1.317}, "r2SCAN": {"vacuum_step_hafnia_less_silica_eV": 0.834, "slab_gap_eV": 2.938, "highest_filled_state_shares": {"O": 0.92, "Si": 0.0, "Hf": 0.06, "Cs": 0.02}, "lowest_empty_state_shares": {"O": 0.69, "Si": 0.28, "Hf": 0.01, "Cs": 0.02}, "threshold_shift_V": -2.754, "largest_force_left_eV_per_angstrom": 0.504, "dopants": {"Cs": {"effective_coordination_number": 6.57, "oxygen_bond_angstrom": 3.078, "share_of_its_oxygens_on_Si": 0.52, "share_of_its_oxygens_on_Hf": 0.52}}, "Si_O_Si_bridges": 47, "oxygens_on_one_Si": 2, "O_O_bonds": 0}, "structure_from_the_learned_potentials": {"cell_angstrom": [10.5, 10.5, 29.0], "elements": "O O O O O O O O Si O Si O O O Si O Si O O Si O Si O O Si Si Si O O O Si O O O Si O Si O O O Si O O O O O O O O Si Si Si Si O Si O O O O Si O O Si O Si O Si O O O Si Si Hf O O Hf Hf O O O O Hf O O O O O Hf O Hf O O O O Hf O O Hf O Hf O Hf O O O O O O Hf O O O O Hf Hf Hf O Hf O O Hf O O O Hf O Hf O O O Hf Hf O O Hf O Hf O O O Hf O Hf O Cs Cs Cs O O Cs", "tags": "001010101101101100101000000111100101010101101000101000101111001110101011212122221212212111121121211212122211222212112122112122122122112111121211111111", "positions_angstrom": [[5.346, 7.885, 5.766], [6.791, 5.822, 6.167], [0.206, 9.796, 11.335], [0.037, 2.566, 6.982], [6.106, 6.023, 12.333], [3.437, 4.273, 8.401], [8.678, 5.563, 12.382], [1.665, 0.792, 6.014], [3.656, 8.815, 11.637], [5.751, 10.249, 10.492], [1.586, 2.216, 6.776], [7.271, 4.89, 10.207], [7.3, 1.995, 10.327], [2.336, 8.826, 7.513], [8.222, 0.874, 9.599], [1.911, 3.413, 10.368], [7.77, 0.373, 6.615], [4.191, 5.452, 6.143], [7.216, 3.539, 12.515], [1.474, 7.513, 7.989], [5.765, 1.469, 12.296], [8.383, 5.905, 6.436], [7.542, 0.557, 8.211], [5.347, 9.317, 7.963], [9.937, 8.491, 6.226], [5.214, 8.133, 9.078], [2.143, 9.734, 6.152], [0.637, 4.583, 12.312], [4.586, 8.129, 12.763], [4.005, 8.272, 10.139], [10.109, 0.84, 11.439], [5.153, 6.782, 8.162], [8.458, 3.424, 8.302], [2.788, 3.219, 12.981], [2.932, 2.97, 9.216], [3.612, 10.462, 11.717], [5.375, 6.476, 6.565], [7.061, 8.603, 12.374], [8.534, 5.994, 8.062], [2.177, 8.319, 12.024], [9.028, 3.075, 6.804], [8.665, 1.188, 12.358], [9.856, 5.002, 10.072], [8.937, 9.77, 6.316], [10.432, 7.142, 11.649], [9.098, 7.178, 5.69], [3.725, 9.862, 5.711], [1.899, 6.135, 7.21], [9.767, 1.3, 9.892], [8.52, 4.809, 9.172], [6.064, 7.489, 13.136], [2.922, 4.879, 6.97], [5.168, 9.394, 6.334], [10.449, 7.977, 7.681], [6.938, 9.173, 10.868], [0.84, 8.941, 5.448], [6.598, 7.934, 9.901], [0.679, 1.845, 12.09], [8.259, 9.933, 10.394], [1.593, 3.241, 11.983], [6.382, 10.398, 5.901], [2.355, 1.893, 8.163], [0.875, 8.303, 11.056], [4.139, 2.054, 10.052], [7.273, 2.025, 11.946], [8.192, 1.866, 6.107], [4.768, 0.94, 11.073], [2.261, 3.598, 6.179], [1.402, 7.673, 9.628], [8.988, 4.465, 5.952], [10.092, 5.565, 11.581], [7.253, 5.025, 11.822], [3.966, 2.4, 23.127], [9.628, 9.417, 17.82], [2.677, 4.153, 23.497], [5.535, 7.648, 18.251], [1.301, 4.152, 22.028], [0.178, 9.403, 21.731], [7.958, 5.896, 21.537], [7.953, 9.397, 21.536], [4.064, 4.173, 19.747], [3.963, 9.4, 23.128], [6.856, 2.575, 17.898], [5.432, 5.901, 21.73], [5.117, 7.65, 23.548], [6.807, 4.179, 19.915], [2.705, 9.401, 21.545], [5.516, 4.159, 18.34], [9.322, 4.152, 19.671], [0.29, 4.136, 18.309], [6.865, 9.285, 17.882], [7.923, 7.649, 23.489], [6.857, 0.659, 19.79], [6.339, 7.289, 14.656], [1.3, 7.653, 22.029], [9.358, 0.651, 19.681], [2.672, 0.651, 23.499], [3.013, 9.415, 19.358], [1.578, 5.9, 17.875], [3.968, 5.9, 23.125], [1.575, 2.394, 17.904], [6.552, 4.152, 22.022], [1.542, 7.628, 19.866], [10.363, 7.653, 23.552], [5.119, 4.151, 23.55], [2.675, 7.653, 23.501], [4.344, 2.554, 17.809], [1.54, 4.169, 19.872], [9.211, 9.4, 23.12], [2.708, 5.904, 21.544], [0.181, 2.403, 21.731], [5.427, 9.403, 21.732], [4.366, 5.884, 17.822], [9.213, 2.402, 23.121], [5.571, 0.676, 17.853], [0.301, 0.655, 18.313], [5.114, 0.652, 23.552], [2.995, 2.385, 19.372], [7.921, 0.653, 23.485], [10.362, 0.652, 23.549], [0.293, 7.66, 18.295], [6.84, 5.871, 17.903], [7.924, 4.154, 23.498], [6.794, 7.626, 19.872], [6.544, 0.652, 22.02], [7.955, 2.41, 21.537], [8.165, 9.43, 19.384], [0.184, 5.904, 21.736], [10.366, 4.15, 23.551], [1.573, 9.408, 17.912], [1.298, 0.652, 22.027], [9.213, 5.9, 23.123], [1.551, 0.654, 19.884], [9.322, 7.651, 19.652], [6.547, 7.652, 22.019], [4.084, 7.627, 19.687], [2.955, 5.906, 19.387], [9.628, 5.885, 17.812], [4.365, 9.278, 17.802], [2.706, 2.398, 21.545], [8.197, 5.9, 19.396], [5.429, 2.403, 21.732], [8.167, 2.379, 19.389], [9.627, 2.401, 17.827], [3.236, 1.005, 14.778], [3.158, 5.7, 14.494], [7.948, 9.833, 15.122], [5.711, 0.713, 16.01], [4.046, 0.656, 19.481], [7.986, 4.8, 15.385]]}, "structure_after_r2SCAN": {"cell_angstrom": [10.5, 10.5, 29.0], "elements": "O O O O O O O O Si O Si O O O Si O Si O O Si O Si O O Si Si Si O O O Si O O O Si O Si O O O Si O O O O O O O O Si Si Si Si O Si O O O O Si O O Si O Si O Si O O O Si Si Hf O O Hf Hf O O O O Hf O O O O O Hf O Hf O O O O Hf O O Hf O Hf O Hf O O O O O O Hf O O O O Hf Hf Hf O Hf O O Hf O O O Hf O Hf O O O Hf Hf O O Hf O Hf O O O Hf O Hf O Cs Cs Cs O O Cs", "tags": "001010101101101100101000000111100101010101101000101000101111001110101011212122221212212111121121211212122211222212112122112122122122112111121211111111", "positions_angstrom": [[5.346, 7.885, 5.766], [6.791, 5.822, 6.167], [0.194, 9.786, 11.303], [0.037, 2.566, 6.982], [6.24, 6.134, 12.478], [3.437, 4.273, 8.401], [8.759, 5.493, 12.408], [1.665, 0.792, 6.014], [3.66, 8.812, 11.636], [5.746, 10.262, 10.414], [1.586, 2.216, 6.776], [7.302, 4.958, 10.247], [7.301, 2.038, 10.323], [2.336, 8.826, 7.513], [8.217, 0.927, 9.585], [1.899, 3.402, 10.349], [7.77, 0.373, 6.615], [4.191, 5.452, 6.143], [7.136, 3.567, 12.508], [1.474, 7.513, 7.989], [5.734, 1.47, 12.225], [8.383, 5.905, 6.436], [7.542, 0.557, 8.211], [5.347, 9.317, 7.963], [9.937, 8.491, 6.226], [5.214, 8.133, 9.078], [2.143, 9.734, 6.152], [0.705, 4.555, 12.298], [4.616, 8.199, 12.778], [4.019, 8.236, 10.15], [10.102, 0.84, 11.374], [5.153, 6.782, 8.162], [8.458, 3.424, 8.302], [2.835, 3.037, 12.92], [2.932, 2.97, 9.216], [3.603, 10.46, 11.636], [5.375, 6.476, 6.565], [7.087, 8.705, 12.336], [8.534, 5.994, 8.062], [2.178, 8.329, 12.014], [9.028, 3.075, 6.804], [8.681, 1.24, 12.294], [9.879, 4.977, 10.058], [8.937, 9.77, 6.316], [10.439, 7.13, 11.626], [9.098, 7.178, 5.69], [3.725, 9.862, 5.711], [1.899, 6.135, 7.21], [9.778, 1.321, 9.827], [8.52, 4.809, 9.172], [6.123, 7.654, 13.192], [2.922, 4.879, 6.97], [5.168, 9.394, 6.334], [10.449, 7.977, 7.681], [6.944, 9.216, 10.82], [0.84, 8.941, 5.448], [6.616, 7.953, 9.882], [0.66, 1.828, 12.056], [8.271, 9.984, 10.38], [1.623, 3.186, 11.963], [6.382, 10.398, 5.901], [2.355, 1.893, 8.163], [0.884, 8.294, 11.046], [4.15, 2.07, 10.0], [7.246, 2.041, 11.959], [8.192, 1.866, 6.107], [4.757, 0.941, 11.002], [2.261, 3.598, 6.179], [1.415, 7.658, 9.621], [8.988, 4.465, 5.952], [10.148, 5.537, 11.57], [7.295, 5.073, 11.875], [4.992, 2.641, 22.278], [10.671, 9.646, 16.989], [3.703, 4.394, 22.648], [6.527, 7.852, 17.213], [2.327, 4.393, 21.178], [1.204, 9.644, 20.882], [8.984, 6.136, 20.688], [8.979, 9.638, 20.687], [5.106, 4.39, 18.916], [4.989, 9.641, 22.279], [7.882, 2.738, 17.142], [6.458, 6.142, 20.88], [6.143, 7.891, 22.699], [7.842, 4.423, 19.081], [3.73, 9.642, 20.696], [6.562, 4.394, 17.508], [10.333, 4.387, 18.836], [1.3, 4.393, 17.499], [7.904, 9.526, 17.016], [8.948, 7.89, 22.64], [7.895, 0.86, 18.951], [6.429, 7.666, 14.72], [2.326, 7.894, 21.18], [10.396, 0.859, 18.872], [3.698, 0.892, 22.65], [4.077, 9.666, 18.506], [2.616, 6.128, 17.053], [4.994, 6.141, 22.276], [2.612, 2.642, 17.049], [7.578, 4.393, 21.173], [2.583, 7.871, 19.032], [11.389, 7.894, 22.703], [6.145, 4.392, 22.701], [3.7, 7.894, 22.652], [5.377, 2.812, 16.905], [2.568, 4.404, 19.04], [10.237, 9.641, 22.271], [3.734, 6.145, 20.695], [1.207, 2.644, 20.882], [6.453, 9.644, 20.883], [5.378, 6.055, 17.007], [10.239, 2.643, 22.272], [6.672, 0.887, 16.985], [1.339, 0.88, 17.501], [6.14, 0.893, 22.703], [4.04, 2.63, 18.524], [8.947, 0.894, 22.636], [11.387, 0.892, 22.7], [1.323, 7.886, 17.483], [7.878, 6.035, 17.001], [8.95, 4.395, 22.649], [7.801, 7.837, 18.956], [7.57, 0.893, 21.171], [8.981, 2.65, 20.688], [9.176, 9.634, 18.549], [1.21, 6.144, 20.887], [11.392, 4.391, 22.702], [2.625, 9.665, 17.072], [2.324, 0.893, 21.178], [10.239, 6.14, 22.274], [2.601, 0.908, 19.041], [10.352, 7.888, 18.828], [7.573, 7.893, 21.17], [5.116, 7.875, 18.721], [3.99, 6.141, 18.558], [10.68, 6.139, 17.017], [5.407, 9.586, 16.912], [3.732, 2.639, 20.696], [9.184, 6.144, 18.526], [6.455, 2.644, 20.883], [9.219, 2.587, 18.607], [10.667, 2.613, 17.031], [4.029, 0.843, 14.624], [4.072, 4.879, 14.591], [9.013, 9.362, 14.47], [6.944, 0.977, 15.13], [5.104, 0.917, 18.632], [9.29, 3.384, 14.673]]}, "run_times": ["melt and quench of 2 cells with the learned potential PET-MAD, 64 runs (150 atoms): 2,106 to 4,467 s each on 4 vCPUs (AMD EPYC, Intel Xeon).", "r²SCAN relaxation, 127 runs (150 atoms): 109 to 1,030 s each on 16 vCPUs (AMD EPYC, Intel Xeon).", "HSE06 single point, 4 runs (150 atoms): 405 to 669 s each on 16 vCPUs (AMD EPYC, Intel Xeon)."]}